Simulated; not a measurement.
{"formula": "CsLaCdS3", "space_group": "Cmcm", "property": "orbital make-up of the electronic states", "method": {"name": "r²SCAN+rVV10, with Löwdin's projections of the states", "program": "our DFT code", "known_error": "In our tests on 61 crystals, our DFT code and VASP agreed within 0.05 eV on a centre and 1 point on a share nine times in ten, but another choice of orbitals often changes a share by 10 to 60% of itself, and typically moves a centre by 0.1 eV, or by 0.3 for an early metal's d and 0.7 for a metal's p."}, "notes": ["Our DFT code projects the states on free atoms' orbitals, made orthogonal by Löwdin's method, and our own script averages over energy, so counts and shares are approximate.", "A shell's centre is the mean energy of the middle 80% of its filled states, over all its element's atoms, and its marks are the means around their 10% and 90% points. Its count includes its share of the bonds, so a formally empty shell has one too.", "In our tests against measurement (in arXiv:1505.05245 and arXiv:2007.11150), r²SCAN put the d states of Zn and Cd 1.6 to 3.2 eV too high.", "Energies are from the valence-band top, and states are counted down to −12 eV, or −17 for Cs 5p, La 5d, Cd 4d and S 3p. A shell may have gaps between its marks, so its centre is a mean and needn't be a level. Weight in a distant band can pull a mark far out, and the centre too.", "The shares of the highest filled and the lowest empty state are means over any states that are degenerate with them. Those within 0.3 eV can differ, since a flatter band nearby can outweigh that state.", "The empty d shell of Cs isn't projected on, so the other atoms' shares take in part of that weight.", "The d shell of La is wide enough to take in part of the neighbours' states, so its weight in the filled states can be too high.", "The f shell of La is empty in the free atom, so its count is mixed in from other states, and its weight in the filled states depends much on the projection.", "r²SCAN puts the empty f levels of La too low, so their share of the lowest empty states can be too high.", "These states are calculated without spin–orbit coupling, which would split Cs 5p.", "The remaining notes are on the crystal's structure and ground state.", "The gap in r²SCAN+rVV10 is typically 20 to 30% too narrow, by our tests."], "caution": "Some of these results are doubtful; see the notes after them.", "values": {"filled_shells": {"Cs 5p": {"electrons_per_atom": 6.0, "centre_eV": -7.29, "lower_mark_eV": -7.7, "upper_mark_eV": -7.1}, "La 5d": {"electrons_per_atom": 1.8, "centre_eV": null, "lower_mark_eV": null, "upper_mark_eV": -0.8}, "La 4f": {"electrons_per_atom": 0.2, "centre_eV": -0.64, "lower_mark_eV": -4.0, "upper_mark_eV": -0.1}, "Cd 4d": {"electrons_per_atom": 10.0, "centre_eV": -7.54, "lower_mark_eV": -7.9, "upper_mark_eV": -7.2}, "S 3p": {"electrons_per_atom": 5.0, "centre_eV": -1.19, "lower_mark_eV": -3.1, "upper_mark_eV": -0.2}}, "shares_within_0.3_eV_of_the_valence_band_top_percent": {"S 3p": 91, "La 4f": 4, "Cd 4d": 1, "La 5d": 1, "the rest": 3}, "shares_within_0.3_eV_of_the_conduction_band_bottom_percent": {"La 5d": 27, "S 3p": 14, "La 4f": 5, "the rest": 54}, "shares_of_the_highest_filled_state_percent": {"S 3p": 89, "La 4f": 6, "Cd 4d": 2, "the rest": 3}, "shares_of_the_lowest_empty_state_percent": {"S 3p": 13, "La 5d": 7, "the rest": 80}}, "structure": {"cell": {"a": 4.307, "b": 15.179, "c": 11.197}, "sites": [["Cs", "4c", 0, 0.2604, 0.25], ["La", "4a", 0, 0, 0], ["Cd", "4c", 0, 0.5414, 0.25], ["S", "4c", 0, 0.944, 0.25], ["S", "8f", 0, 0.3786, 0.5558]], "relaxed_in": "r²SCAN+rVV10", "starting_structure": "a calculated one from the Open Quantum Materials Database"}, "ground_state": {"method": "r²SCAN+rVV10", "program": "our DFT code", "energy_above_hull_meV_per_atom": 6, "magnetic_order": "none"}, "notes_on_the_results": {"notes": ["Part of La 5d lies far down, among the s bands, which pull its lower mark down to −11.1 eV, and can pull its centre too, which comes out at −2.81 eV, so neither is given as a value.", "The highest energy at which Cs 5p holds most of the states is −7.04 eV, and the next band begins 2.85 eV above that.", "The rest of the states lies in shells that aren't named, such as most elements' outer s, or in no orbital, as between the atoms. At the conduction-band bottom it is so large that the named shells are a poor description. Most metals' empty p shells aren't projected on, so their neighbours' counts and shares take in part of that weight.", "The remaining notes are on the crystal's structure and ground state.", "The crystal's relaxation began in space group Pnma with 24 atoms in the primitive cell, and ended within 0.03 Å of the higher symmetry of space group Cmcm."]}, "run_times": {"this_property": ["Our DFT code, r²SCAN+rVV10 single point with density of states (12 atoms, 108 k-points, 980-point k-mesh for the density of states): 58 s on 16 vCPUs (Intel Xeon)."]}}